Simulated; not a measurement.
{"formula": "Ag2PuCl6", "space_group": "P4_2/mnm", "property": "electric field gradients and quadrupole couplings", "method": {"name": "r²SCAN+U (U = 1 eV on Pu)", "program": "dft", "known_error": "In our tests on 74 crystals, none a known magnet or with a U, 83 quadrupole couplings lay typically 10% from the measured ones, but small ones can be far off, and in four salts with nearly degenerate d orbitals Fe's Mössbauer splittings were mostly 1.6 to 3 times too large."}, "notes": ["The gradients are for atoms at rest. Vzz is the tensor's principal value of largest size. A coupling is the size of eQVzz/h, for the isotope's tabulated quadrupole moment Q (Stone, IAEA, INDC(NDS)-0833, 2021). A site's number counts its element's sites in the structure's order.", "Spin–orbit coupling is left out, which can move the gradients at and beside Pu. In our tests it moved some heavy elements' by next to nothing, and Bi's in Bi₂Se₃ by over half.", "The gradients are those of the magnetic state, whose order, uneven filling of the orbitals or slight distortion can give a site a gradient or an asymmetry that the structure's symmetry forbids. Where it makes a site's atoms differ, the largest is given. An NQR line leaves out the hyperfine field of that order, which would split it.", "The remaining notes are on the crystal's structure and ground state.", "r²SCAN+U can choose the wrong magnetic order, or give one to a crystal that really has none."], "caution": "Some of these results are doubtful; see the notes after them.", "structure": {"cell": {"a": 6.361, "c": 11.967}, "sites": [["Ag", "4e", 0, 0, 0.334], ["Pu", "2a", 0, 0, 0], ["Cl", "4f", 0.2921, 0.2921, 0], ["Cl", "8j", 0.3013, 0.3013, 0.3388]], "relaxed_in": "r²SCAN+U (U = 1 eV on Pu)", "starting_structure": "a calculated one from the Open Quantum Materials Database"}, "values": {"sites": {"Ag": {"Vzz_1e21_V_per_m2": 0.46, "asymmetry": 0.35}, "Pu": {"Vzz_1e21_V_per_m2": null}, "Cl1": {"Vzz_1e21_V_per_m2": -7.85, "asymmetry": 0.83, "Vzz_axis": "at right angles to c", "isotope": "35Cl", "quadrupole_coupling_size_MHz": 15.5, "highest_NQR_line_MHz": 8.61}, "Cl2": {"Vzz_1e21_V_per_m2": -7.79, "asymmetry": 0.88, "Vzz_axis": "at right angles to c", "isotope": "35Cl", "quadrupole_coupling_size_MHz": 15.4, "highest_NQR_line_MHz": 8.63}}}, "ground_state": {"method": "r²SCAN+U", "program": "dft", "energy_above_hull_meV_per_atom": 3, "magnetic_order": "ferromagnetic", "kind_of_order_is_decided_in_this_method": false}, "notes_on_the_results": {"notes": ["In 10²¹ V/m², Vzz comes out as −22.5 (asymmetry 0.15) at Pu. That isn't given as a value, since the f shell may be partly filled, and this calculation can't be relied on for which of its orbitals are filled.", "By Löwdin's projections, Cl1's p orbital along the axis of Vzz holds 1.88 electrons, and the two across it 1.77 each on average; Cl2's p orbital along the axis of Vzz holds 1.88 electrons, and the two across it 1.77 each on average. These counts move charge from anions to cations, so they compare only between sites with like neighbours, and to about 0.03 electron. In our tests an imbalance of under 0.2 electron followed the gradient poorly.", "Where the asymmetry is near 1, Vzz's sign and axis say little.", "The remaining notes are on the crystal's structure and ground state.", "The ground state's moments on plutonium are the spins alone, without the orbital moments that spin–orbit coupling brings. The real moments on plutonium, and their order, may be quite different, or they may vanish.", "The magnetic order is undecided, since the lowest states are too close to rank with confidence.", "An order of the f orbitals strains the crystal by up to 0.7% and shifts atoms by up to 0.04 Å, which is averaged out in the structure that is given.", "The electrons with a U may settle in several states, and this is the lowest that a search found in this cell."]}, "run_times": {"this_property": ["r²SCAN+U single point with electric field gradients (18 atoms, 96 k-points, spin-polarised): 32 s on 16 vCPUs (AMD EPYC).", "r²SCAN+U single point (18 atoms, 96 k-points, spin-polarised): 40 s on 16 vCPUs (AMD EPYC).", "Together these used 19 vCPU-minutes."]}}